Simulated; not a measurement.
{"formula": "V14MoRu", "space_group": "P4/mmm", "property": "Bader charges", "method": {"name": "r²SCAN, with Bader's analysis of the density", "program": "our DFT code", "known_error": "In our tests on over 100 crystals, our DFT code's and VASP's mean charges of an element differed by 0.01 e in the median, and by about 0.3 e at most, in perchlorates, where our DFT code's match a calculation with all the electrons."}, "notes": ["Sites are numbered by element in the order of the structure's list, and are given only where an element's atoms differ by 0.05 e or more.", "A Bader charge is not an oxidation state: in a salt it's usually smaller, and in an alloy it also counts how the atoms share the space.", "Our own script averages the atoms' charges, and gives any maximum of the density on a bond between two like atoms of a non-metal or metalloid to those atoms.", "Electrons between the atoms, as in an electride, count as an atom's unless the density has a maximum there.", "The remaining notes are on the crystal's structure and ground state.", "r²SCAN can give a metal moments that are too large, or that the real one lacks, and can choose the wrong order."], "values": {"mean_charges_e": {"V": 0.21, "Mo": -1.13, "Ru": -1.81}, "charges_of_unlike_sites_e": {"V1": 0.1, "V2": 0.15, "V3": 0.27, "V4": 0.03, "V5": 0.26}, "mean_basin_volumes_Å3": {"V": 12.5, "Mo": 19.1, "Ru": 20.2}}, "structure": {"cell": {"a": 5.979, "c": 5.991}, "sites": [["V", "1a", 0, 0, 0], ["V", "1c", 0.5, 0.5, 0], ["V", "2e", 0, 0.5, 0.5], ["V", "2f", 0, 0.5, 0], ["V", "8r", 0.2513, 0.2513, 0.2487], ["Mo", "1b", 0, 0, 0.5], ["Ru", "1d", 0.5, 0.5, 0.5]], "relaxed_in": "r²SCAN", "starting_structure": "a calculated one from the Alexandria database"}, "ground_state": {"method": "r²SCAN", "program": "our DFT code", "energy_above_hull_meV_per_atom": 13, "magnetic_order": "ferromagnetic"}, "run_times": {"this_property": ["Our DFT code, r²SCAN single point with Bader charges (16 atoms, 1,024 k-points, spin-polarised): 2.8 min on 16 vCPUs (AMD EPYC)."]}}